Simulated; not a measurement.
{"material": "amorphous SiO₂/largely crystalline HfO₂ with an oxide layer of 75% Po and 25% La", "family": "dipole layers between amorphous silica and largely crystalline hafnia", "design": {"dopant": "La", "codopant": "Po", "share": 75}, "added_cations_1e14_per_cm2": {"La": 1.81, "Po": 5.44}, "method": "Learned potentials made this structure. NEP89 quenched the two films, and PET-MAD relaxed them, and then, with every mass set to 25 u, melted the middle of the stack at 5000 K, held it at 3200 K for 4.5 ps, cooled it to 1400 K in 9 ps and then to 100 K, and relaxed it. r²SCAN at 500 eV (PAW, Γ point, dipole correction) then relaxed it for up to 12 steps, towards 0.12 eV/Å. Atoms tagged 0 stayed where the potentials put them, and those tagged 2 moved as one body. The undoped stacks' and crystalline oxides' values were calculated beforehand in the DFT code, with the same PAW files. A threshold shift is the vacuum step of a blank, which is the same stack with a layer of HfO₂, less this stack's.", "check_against_measurements": "This method missed its check: for six elements, differences between mean shifts were 0.32 V off, where 0.25 was allowed and predicting no change gives 0.44. That supports a large change's direction, and not its size. The other quantities are unchecked. No measured shift was compared for Po.", "limits": "There is no silicon channel, gate metal or fixed charge, and the layer was put at the interface by hand. The potentials have no explicit long-range electrostatics. PET-MAD's energies favour large dipoles more than r²SCAN's do, so it probably exaggerates differences between layers. The slab's free faces can set its gap. The melt's height is fixed by an assumed volume for each oxide, which the added thickness mostly repeats.", "note": "This is one small glass. Its step scatters from glass to glass by 0.6 to 1.2 V, depending on the layer, so only the mean of many is a prediction. A state's shares are as the DFT code divides it among the atoms, and another division would give other shares.", "zero_of_the_shifts": "The blank only adds HfO₂ to HfO₂, which should shift nothing, yet its vacuum step lies 0.26 ± 0.05 V from that of the stack with no layer, for an unknown cause. So the zero of these shifts is unsure by about that much, and those from the blank were mostly more negative than the measured ones.", "threshold_shift_of_all_cells_V": {"mean": -0.697, "standard_error": 0.066, "cells": 127, "mean_from_the_stack_with_no_layer": -0.438}, "r2SCAN": {"vacuum_step_hafnia_less_silica_eV": -1.188, "slab_gap_eV": 3.465, "highest_filled_state_shares": {"O": 0.93, "Si": 0.0, "Hf": 0.05, "La": 0.0, "Po": 0.02}, "lowest_empty_state_shares": {"O": 0.48, "Si": 0.03, "Hf": 0.01, "La": 0.01, "Po": 0.47}, "threshold_shift_V": -0.397, "largest_force_left_eV_per_angstrom": 0.616, "dopants": {"La": {"effective_coordination_number": 5.84, "oxygen_bond_angstrom": 2.464, "share_of_its_oxygens_on_Si": 0.62, "share_of_its_oxygens_on_Hf": 0.38}, "Po": {"effective_coordination_number": 4.0, "oxygen_bond_angstrom": 2.121, "share_of_its_oxygens_on_Si": 0.48, "share_of_its_oxygens_on_Hf": 0.38}}, "Si_O_Si_bridges": 39, "oxygens_on_one_Si": 19, "O_O_bonds": 0}, "structure_from_the_learned_potentials": {"cell_angstrom": [10.5, 10.5, 30.0], "elements": "O O Si O O O O Si O O O Si O O O Si O Si Si O O O O O O O Si O Si Si O O O Si O O Si O Si O Si O O O O Si O O Si O Si O O O O Si O O Si O O Si Si O O Si Si O Si Si O O O Hf O Hf O Hf Hf Hf Hf Hf O O O O O Hf O O O O O O O Hf O Hf O Hf O Hf O O Hf O Hf O Hf O O O Hf O O O O Hf O O O O O Hf O Hf Hf O O O Hf O Hf O O O O Hf O Hf O O O O La O Po O O O O Po O Po O O O O La Po O Po O Po O O O", "tags": "01110110011110011111010011011001010100000110011000001100011110110000110111122212122222121112121122212221112212111122212212121121121111112222212111111111111111111111111", "positions_angstrom": [[8.967, 6.445, 8.512], [10.025, 8.286, 15.049], [2.136, 4.057, 12.227], [4.798, 6.822, 10.095], [9.405, 0.626, 8.398], [8.694, 5.677, 12.928], [9.21, 4.9, 10.611], [9.169, 3.607, 6.643], [5.308, 5.463, 5.684], [8.001, 2.929, 12.4], [5.13, 9.031, 13.898], [9.147, 9.581, 14.838], [3.386, 0.12, 12.609], [7.286, 8.563, 8.275], [1.901, 3.538, 7.924], [2.472, 9.63, 11.691], [9.525, 0.857, 11.005], [2.077, 4.34, 9.314], [8.809, 0.12, 9.774], [2.754, 9.704, 10.108], [4.008, 9.13, 7.764], [3.685, 4.61, 9.355], [6.119, 5.39, 8.116], [0.86, 5.498, 9.185], [5.711, 10.439, 11.663], [9.173, 10.107, 13.297], [3.455, 10.267, 8.76], [9.712, 5.649, 16.161], [4.949, 10.422, 13.092], [6.698, 5.622, 6.565], [3.082, 10.198, 5.602], [3.025, 5.399, 11.906], [2.336, 0.606, 7.936], [10.19, 0.493, 12.42], [7.866, 4.524, 6.218], [2.862, 2.975, 13.143], [9.377, 0.523, 6.771], [7.292, 7.122, 6.209], [1.704, 3.716, 6.322], [3.676, 7.601, 5.469], [1.979, 0.696, 6.341], [2.701, 8.063, 12.127], [5.72, 3.764, 13.428], [3.804, 6.419, 7.649], [4.608, 0.813, 9.282], [6.497, 3.468, 12.072], [1.783, 10.447, 19.019], [8.884, 2.026, 6.318], [8.414, 7.812, 9.186], [9.402, 3.874, 8.228], [4.685, 5.792, 8.84], [0.396, 0.261, 6.193], [1.754, 3.542, 10.703], [0.096, 1.865, 13.228], [2.661, 4.949, 5.759], [9.754, 5.168, 9.133], [0.123, 4.007, 5.96], [7.602, 9.124, 15.157], [8.775, 1.027, 17.032], [6.658, 4.958, 11.348], [7.857, 7.175, 10.639], [7.172, 8.71, 6.641], [9.176, 4.154, 16.767], [7.237, 0.508, 9.736], [8.358, 9.813, 6.272], [4.127, 9.036, 6.148], [3.829, 6.07, 6.066], [2.122, 2.226, 5.765], [8.081, 5.766, 11.426], [5.824, 0.953, 10.39], [5.762, 9.239, 5.975], [9.282, 9.043, 9.767], [1.355, 3.047, 15.965], [5.656, 2.449, 19.836], [3.44, 6.64, 14.199], [3.739, 9.432, 22.997], [0.238, 5.551, 24.476], [1.986, 1.596, 24.1], [0.466, 6.389, 17.665], [7.235, 4.188, 23.006], [2.811, 3.254, 17.519], [1.988, 6.848, 24.105], [8.977, 5.598, 22.525], [7.239, 7.996, 24.531], [8.975, 0.347, 22.513], [0.237, 7.994, 24.527], [0.022, 9.173, 20.838], [0.237, 4.185, 23.002], [7.607, 4.522, 17.271], [3.341, 6.96, 20.219], [3.816, 4.398, 16.083], [5.49, 8.318, 22.716], [4.775, 3.095, 18.215], [1.986, 5.597, 22.521], [9.118, 0.137, 18.326], [9.448, 3.774, 13.4], [7.234, 2.743, 24.529], [7.236, 9.434, 22.997], [8.984, 3.072, 22.713], [10.095, 3.022, 19.562], [8.986, 8.318, 22.713], [0.236, 9.433, 22.998], [7.231, 0.301, 24.471], [6.195, 0.562, 19.336], [5.501, 5.779, 20.384], [9.126, 7.203, 18.575], [8.983, 1.597, 24.099], [5.485, 3.071, 22.715], [2.096, 5.269, 20.304], [5.488, 5.6, 22.523], [7.19, 1.208, 16.557], [5.439, 1.015, 14.225], [2.426, 9.933, 17.2], [6.56, 4.125, 20.592], [3.738, 0.298, 24.47], [1.988, 3.068, 22.71], [0.237, 2.741, 24.522], [8.98, 0.325, 20.296], [5.484, 0.348, 22.511], [3.737, 7.992, 24.527], [0.305, 4.284, 20.911], [1.987, 8.318, 22.712], [2.182, 5.22, 18.257], [5.488, 6.847, 24.109], [3.85, 4.487, 20.877], [2.26, 1.103, 20.554], [5.485, 1.594, 24.1], [3.369, 9.658, 20.846], [1.763, 2.772, 19.201], [0.229, 0.3, 24.469], [9.004, 7.448, 20.544], [6.793, 8.863, 17.692], [1.892, 8.447, 19.996], [7.744, 9.241, 20.722], [10.089, 4.561, 18.215], [5.787, 6.359, 18.425], [7.234, 5.551, 24.487], [8.986, 6.848, 24.109], [3.734, 2.74, 24.529], [3.737, 4.184, 23.004], [1.984, 0.345, 22.517], [3.166, 1.357, 16.701], [3.737, 5.55, 24.478], [1.583, 8.162, 18.006], [6.035, 3.453, 15.603], [4.219, 9.297, 17.746], [7.343, 6.656, 17.079], [0.965, 10.009, 12.119], [1.845, 9.943, 15.346], [7.192, 6.767, 20.742], [0.636, 6.765, 20.097], [5.615, 9.156, 19.352], [9.546, 0.364, 15.768], [5.954, 10.059, 15.846], [0.787, 4.627, 12.988], [5.906, 6.029, 15.621], [8.76, 3.541, 15.215], [1.647, 6.431, 15.974], [0.922, 6.982, 13.928], [3.818, 6.402, 16.168], [0.195, 1.4, 20.667], [2.041, 1.633, 14.678], [5.82, 2.468, 10.966], [4.41, 6.818, 12.237], [8.299, 2.183, 20.011], [4.024, 1.883, 20.679], [9.364, 2.517, 17.404]]}, "structure_after_r2SCAN": {"cell_angstrom": [10.5, 10.5, 30.0], "elements": "O O Si O O O O Si O O O Si O O O Si O Si Si O O O O O O O Si O Si Si O O O Si O O Si O Si O Si O O O O Si O O Si O Si O O O O Si O O Si O O Si Si O O Si Si O Si Si O O O Hf O Hf O Hf Hf Hf Hf Hf O O O O O Hf O O O O O O O Hf O Hf O Hf O Hf O O Hf O Hf O Hf O O O Hf O O O O Hf O O O O O Hf O Hf Hf O O O Hf O Hf O O O O Hf O Hf O O O O La O Po O O O O Po O Po O O O O La Po O Po O Po O O O", "tags": "01110110011110011111010011011001010100000110011000001100011110110000110111122212122222121112121122212221112212111122212212121121121111112222212111111111111111111111111", "positions_angstrom": [[8.967, 6.445, 8.512], [9.708, 7.558, 15.268], [1.997, 3.859, 12.204], [4.802, 6.797, 10.12], [9.405, 0.626, 8.398], [8.66, 5.767, 12.969], [9.198, 4.974, 10.614], [9.169, 3.607, 6.643], [5.308, 5.463, 5.684], [8.12, 3.085, 12.336], [5.124, 8.721, 13.288], [8.938, 8.863, 14.772], [3.257, -0.114, 12.408], [7.286, 8.563, 8.275], [1.901, 3.538, 7.924], [2.389, 9.353, 11.518], [9.298, 0.574, 11.131], [2.061, 4.331, 9.31], [8.78, 0.013, 9.715], [2.674, 9.586, 9.975], [4.008, 9.13, 7.764], [3.66, 4.632, 9.387], [6.119, 5.39, 8.116], [0.86, 5.498, 9.185], [5.72, 10.762, 11.684], [9.239, 9.308, 13.218], [3.455, 10.267, 8.76], [9.314, 4.817, 15.643], [4.814, 10.254, 12.888], [6.698, 5.622, 6.565], [3.082, 10.198, 5.602], [3.016, 5.118, 12.135], [2.336, 0.606, 7.936], [10.043, -0.03, 12.413], [7.866, 4.524, 6.218], [2.565, 2.581, 13.015], [9.377, 0.523, 6.771], [7.292, 7.122, 6.209], [1.704, 3.716, 6.322], [3.676, 7.601, 5.469], [1.979, 0.696, 6.341], [2.716, 7.8, 11.876], [5.578, 3.298, 13.083], [3.804, 6.419, 7.649], [4.608, 0.813, 9.282], [6.6, 3.423, 11.872], [1.324, 9.775, 18.674], [8.884, 2.026, 6.318], [8.414, 7.812, 9.186], [9.402, 3.874, 8.228], [4.685, 5.792, 8.84], [0.396, 0.261, 6.193], [1.694, 3.464, 10.639], [-0.061, 1.289, 13.287], [2.661, 4.949, 5.759], [9.754, 5.168, 9.133], [0.123, 4.007, 5.96], [7.339, 8.54, 14.893], [8.402, 0.344, 16.781], [6.646, 5.024, 11.418], [7.858, 7.238, 10.663], [7.172, 8.71, 6.641], [8.704, 3.436, 16.489], [7.2, 0.302, 9.616], [8.358, 9.813, 6.272], [4.127, 9.036, 6.148], [3.829, 6.07, 6.066], [2.122, 2.226, 5.765], [8.079, 5.822, 11.441], [5.898, 1.008, 10.257], [5.762, 9.239, 5.975], [9.39, 8.986, 9.658], [0.97, 2.545, 15.64], [5.211, 1.773, 19.516], [3.344, 6.749, 14.241], [3.245, 8.78, 22.604], [-0.256, 4.899, 24.084], [1.492, 0.944, 23.707], [0.039, 5.785, 17.148], [6.74, 3.536, 22.614], [2.416, 2.658, 17.225], [1.493, 6.196, 23.712], [8.483, 4.946, 22.132], [6.745, 7.344, 24.138], [8.481, -0.304, 22.12], [-0.257, 7.342, 24.134], [-0.497, 8.536, 20.452], [-0.257, 3.533, 22.609], [7.188, 3.9, 17.031], [2.862, 6.31, 19.791], [3.441, 3.746, 15.738], [4.996, 7.666, 22.323], [4.372, 2.527, 17.931], [1.492, 4.945, 22.128], [8.624, -0.632, 18.023], [9.306, 3.93, 13.63], [6.74, 2.091, 24.136], [6.742, 8.782, 22.604], [8.489, 2.42, 22.32], [9.528, 2.413, 19.249], [8.492, 7.666, 22.32], [-0.258, 8.781, 22.605], [6.737, -0.351, 24.078], [5.428, -0.102, 18.751], [5.011, 5.106, 20.017], [8.664, 6.522, 18.209], [8.488, 0.946, 23.706], [4.991, 2.42, 22.322], [1.576, 4.586, 19.908], [4.994, 4.948, 22.13], [6.833, 0.5, 16.292], [5.016, 0.586, 14.275], [1.973, 9.274, 16.803], [6.102, 3.483, 20.248], [3.244, -0.354, 24.077], [1.494, 2.417, 22.317], [-0.257, 2.089, 24.129], [8.512, -0.36, 19.973], [4.99, -0.303, 22.118], [3.243, 7.341, 24.134], [-0.237, 3.684, 20.544], [1.493, 7.666, 22.32], [1.7, 4.635, 17.849], [4.994, 6.195, 23.716], [3.349, 3.853, 20.498], [1.777, 0.491, 20.164], [4.991, 0.942, 23.707], [2.954, 8.993, 20.443], [1.325, 2.263, 18.934], [-0.265, -0.351, 24.076], [8.544, 6.763, 20.184], [6.299, 8.186, 17.395], [1.422, 7.779, 19.625], [7.166, 8.648, 20.36], [9.659, 3.952, 17.838], [5.283, 5.75, 18.089], [6.74, 4.899, 24.094], [8.492, 6.197, 23.716], [3.24, 2.089, 24.136], [3.243, 3.533, 22.611], [1.49, -0.306, 22.124], [2.6, 0.706, 16.577], [3.243, 4.899, 24.086], [1.08, 7.503, 17.644], [5.708, 2.836, 15.232], [3.72, 8.527, 17.358], [6.911, 6.033, 16.818], [0.854, 9.603, 11.953], [1.59, 9.122, 14.886], [6.713, 6.131, 20.341], [0.158, 6.129, 19.788], [5.046, 8.502, 19.04], [9.303, -0.268, 15.585], [5.664, 9.396, 15.644], [0.651, 4.395, 12.958], [5.484, 5.473, 15.341], [8.249, 2.785, 15.008], [1.296, 5.78, 15.55], [0.966, 7.125, 13.7], [3.442, 5.768, 16.032], [-0.306, 0.802, 20.26], [1.733, 1.246, 14.361], [6.155, 2.579, 10.542], [4.423, 6.591, 12.239], [7.722, 1.465, 19.65], [3.548, 1.242, 20.334], [8.955, 1.829, 17.192]]}, "run_times": ["melt and quench of 2 cells with the learned potential PET-MAD, 64 runs (167 atoms): 2,121 to 5,614 s each on 4 vCPUs (AMD EPYC, Intel Xeon).", "r²SCAN relaxation, 128 runs (167 atoms): 525 to 2,650 s each on 16 vCPUs (AMD EPYC, Intel Xeon).", "HSE06 single point, 4 runs (167 atoms): 605 to 1,013 s each on 16 vCPUs (AMD EPYC)."]}